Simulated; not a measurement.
{"material": "amorphous SiO₂/largely crystalline HfO₂ with an oxide layer of 50% Gd and 50% Sc, at 3.6×10¹⁴ cations/cm²", "family": "thinner and thicker dipole layers between amorphous silica and largely crystalline hafnia", "design": {"dopant": "Gd", "codopant": "Sc", "share": 50, "cations": 4}, "added_cations_1e14_per_cm2": {"Gd": 1.81, "Sc": 1.81}, "method": "Learned potentials made this structure. NEP89 quenched the two films, and PET-MAD relaxed them, and then, with every mass set to 25 u, melted the middle of the stack at 5000 K, held it at 3200 K for 4.5 ps, cooled it to 1400 K in 9 ps and then to 100 K, and relaxed it. r²SCAN in VASP at 420 eV (PAW, Γ point, dipole correction) then relaxed it for up to 12 steps, towards 0.12 eV/Å. Atoms tagged 0 stayed where the potentials put them, and those tagged 2 moved as one body. A threshold shift is the vacuum step of a blank, which is the same stack with a layer of HfO₂, less this stack's. The learned potential is poor for open 4f shells, so it melted Y in place of Gd, and only the DFT relaxation tells the two apart. There Gd is trivalent, with its 4f electrons held in the core, so their levels are left out of the gap. Our DFT code has no PAW file of Eu, Gd or Yb with 4f in the core, so VASP calculated these cells. The undoped ones are our DFT code's. The blank's layer has as many cations as this one. What HSE06 adds to the blank is taken from a blank with eight. No cell was tested for whether bonds still join the silica to the hafnia.", "check_against_measurements": "At this dose the method failed its check. With La, Al and Y, mean shifts from the blank were 0.165 V off, where predicting no shift gives 0.166, though the three came out in the measured order. From the stack with no layer, which wasn't the check's zero, they were 0.05 V off. The measured values were interpolated or scaled from other doses, and the other elements and quantities are unchecked at this one. Measured with Gd alone, in other stacks: about −0.35 V from a cap of unknown dose, though +0.11 V without the gate's silicon overlayer (Caraveo-Frescas et al., Applied Physics Letters, 2012). Measured with Sc alone, in other stacks: −0.05 V for a whole film of its oxide, with fixed charge taken out (Adachi et al., ECS Transactions 11(4), 157, 2007).", "limits": "There is no silicon channel, gate metal or fixed charge, and the layer was put at the interface by hand. The potentials have no explicit long-range electrostatics. PET-MAD's energies favour large dipoles more than r²SCAN's do, so it probably exaggerates differences between layers. The slab's free faces can set its gap. The melt's height is fixed by an assumed volume for each oxide, which the added thickness mostly repeats.", "note": "This is one small glass. Its step scatters from glass to glass by 0.6 to 1.2 V, depending on the layer, so only the mean of many is a prediction. A state's shares are of its weight inside VASP's PAW spheres, and another division would give other shares.", "zero_of_the_shifts": "The blank only adds HfO₂ to HfO₂, which should shift nothing, yet its vacuum step lies 0.21 ± 0.05 V from that of the stack with no layer, for an unknown cause. So the zero of these shifts is unsure by about that much, and those from the blank were mostly more negative than the measured ones. This layer's mean shift is negative from the blank and positive from the stack with no layer, so the calculation doesn't show which way it moves a threshold.", "threshold_shift_of_all_cells_V": {"mean": -0.132, "standard_error": 0.083, "cells": 128, "mean_from_the_stack_with_no_layer": 0.081}, "r2SCAN": {"vacuum_step_hafnia_less_silica_eV": -0.369, "slab_gap_eV": 3.894, "highest_filled_state_shares": {"O": 0.95, "Si": 0.0, "Hf": 0.05, "Gd": 0.0, "Sc": 0.0}, "lowest_empty_state_shares": {"O": 0.14, "Si": 0.02, "Hf": 0.11, "Gd": 0.03, "Sc": 0.7}, "threshold_shift_V": -1.005, "largest_force_left_eV_per_angstrom": 0.56, "dopants": {"Gd": {"effective_coordination_number": 4.58, "oxygen_bond_angstrom": 2.255, "share_of_its_oxygens_on_Si": 0.82, "share_of_its_oxygens_on_Hf": 0.45}, "Sc": {"effective_coordination_number": 3.6, "oxygen_bond_angstrom": 2.036, "share_of_its_oxygens_on_Si": 0.25, "share_of_its_oxygens_on_Hf": 0.75}}, "Si_O_Si_bridges": 42, "oxygens_on_one_Si": 12, "O_O_bonds": 0}, "structure_from_the_learned_potentials": {"cell_angstrom": [10.5, 10.5, 28.0], "elements": "O O O O Si O Si O O O O O Si O O Si Si Si O Si Si O O O Si O Si O O Si O O O Si O O O O O Si Si O O Si O O O O O Si Si O O O O O O Si Si O Si O O O Si Si O O Si O O Si O Hf Hf O O O O O O O O O O O O Hf O O Hf Hf O O O Hf Hf O O Hf O Hf Hf O Hf Hf Hf Hf O O Hf O Hf O O O O O O O O O O Hf O O O O Hf Hf Hf Hf O O O O Hf O Hf O O Hf O O Gd O O Gd O O O O Sc Sc", "tags": "0100111100100001010001101111000100100000111011001000101111110001101011012121122222111221122212221112111211211122221211112111212221121222222121111111111111", "positions_angstrom": [[7.958, 3.794, 7.811], [6.245, 8.774, 10.218], [5.118, 6.359, 5.511], [9.864, 5.05, 6.26], [2.913, 9.63, 9.748], [0.73, 2.851, 9.904], [3.649, 3.886, 11.385], [8.962, 8.318, 13.037], [9.252, 0.925, 7.962], [0.346, 1.408, 5.829], [5.236, 4.38, 11.878], [6.62, 9.999, 7.825], [1.799, 3.466, 8.773], [5.679, 4.941, 7.6], [5.818, 0.955, 5.652], [1.294, 8.195, 11.754], [1.825, 1.175, 6.507], [6.029, 8.987, 11.835], [1.164, 7.209, 6.718], [4.845, 2.131, 6.203], [5.746, 4.946, 5.967], [6.13, 3.497, 9.802], [7.122, 10.085, 12.409], [1.703, 10.051, 6.512], [0.987, 1.371, 10.651], [4.636, 9.579, 12.28], [8.142, 7.133, 12.311], [8.118, 3.989, 11.375], [5.318, 7.782, 7.841], [0.31, 5.913, 7.292], [3.46, 8.271, 6.166], [3.668, 2.526, 12.271], [8.858, 8.914, 8.991], [5.643, 9.071, 8.774], [2.685, 8.6, 10.994], [2.117, 8.838, 8.591], [7.311, 4.863, 5.502], [4.976, 3.59, 5.451], [1.847, 2.175, 7.795], [2.095, 8.552, 6.993], [9.488, 7.538, 9.625], [1.073, 9.527, 12.727], [8.009, 0.786, 10.314], [9.296, 1.217, 6.333], [8.364, 5.802, 13.214], [3.123, 3.758, 9.795], [4.357, 10.012, 9.092], [9.771, 6.56, 8.317], [8.503, 6.867, 10.723], [6.4, 3.652, 8.284], [5.002, 7.804, 6.241], [8.697, 2.614, 5.757], [0.286, 7.896, 10.533], [8.28, 0.032, 5.783], [10.464, 0.24, 10.119], [9.066, 8.778, 16.785], [2.704, 4.968, 12.105], [9.07, 0.04, 9.304], [7.637, 1.01, 11.894], [1.366, 6.94, 12.743], [6.719, 10.214, 6.188], [3.318, 1.574, 5.929], [5.481, 2.404, 7.713], [0.953, 1.795, 12.186], [0.653, 9.778, 14.324], [8.514, 4.124, 6.314], [2.428, 0.592, 10.36], [6.064, 8.851, 5.563], [6.602, 3.612, 11.299], [6.539, 7.538, 12.373], [1.253, 4.799, 8.024], [2.417, 5.896, 13.455], [6.2, 2.301, 20.726], [5.783, 0.615, 16.49], [7.665, 2.299, 22.118], [6.677, 10.332, 18.068], [8.066, 5.124, 16.578], [0.947, 5.801, 20.729], [0.948, 9.306, 20.725], [0.95, 2.304, 20.735], [8.923, 9.314, 20.528], [3.711, 7.555, 22.484], [2.688, 7.791, 16.598], [4.885, 4.012, 18.817], [0.029, 5.882, 16.876], [6.518, 4.047, 22.548], [3.674, 9.316, 20.529], [8.666, 2.004, 15.121], [8.706, 1.718, 12.868], [3.71, 4.053, 22.495], [5.087, 7.55, 21.019], [7.67, 5.798, 22.117], [9.845, 3.578, 14.486], [1.273, 7.554, 22.538], [8.926, 2.302, 20.536], [5.081, 0.552, 21.018], [6.278, 4.011, 17.308], [3.846, 0.67, 17.863], [10.154, 7.523, 18.873], [10.332, 0.554, 21.02], [4.805, 9.331, 16.073], [2.872, 9.832, 16.698], [8.227, 9.213, 18.563], [6.523, 7.549, 22.544], [0.539, 7.918, 17.054], [3.546, 2.64, 18.239], [7.67, 9.303, 22.114], [0.63, 4.157, 16.106], [4.66, 1.148, 14.487], [9.453, 0.539, 18.856], [2.42, 5.801, 22.114], [6.197, 9.301, 20.729], [2.418, 2.303, 22.123], [8.957, 4.053, 22.492], [10.143, 4.04, 18.876], [1.266, 0.551, 22.547], [2.14, 3.419, 17.184], [6.945, 3.474, 14.578], [4.942, 2.576, 16.712], [7.592, 4.084, 18.8], [8.957, 0.551, 22.493], [6.991, 7.59, 15.108], [1.197, 9.684, 17.637], [8.88, 5.809, 18.428], [6.514, 0.552, 22.544], [9.879, 0.225, 14.635], [3.708, 0.554, 22.491], [1.269, 4.055, 22.549], [10.335, 7.554, 21.016], [8.948, 2.434, 18.425], [8.414, 9.018, 14.887], [10.334, 4.051, 21.023], [0.243, 8.386, 15.025], [8.924, 5.804, 20.532], [8.962, 7.555, 22.485], [3.677, 5.799, 20.532], [2.419, 9.306, 22.113], [3.675, 2.306, 20.537], [5.082, 4.048, 21.023], [6.368, 2.1, 11.99], [6.198, 5.797, 20.732], [7.257, 5.596, 14.897], [7.459, 2.237, 16.903], [7.529, 7.319, 18.606], [9.952, 3.535, 12.39], [5.48, 5.481, 16.008], [2.074, 10.402, 14.873], [3.176, 0.472, 12.917], [1.688, 4.941, 14.539], [3.703, 6.661, 14.029], [7.366, 0.248, 15.207], [9.993, 2.45, 16.638], [5.229, 2.772, 13.777], [4.54, 7.309, 15.669]]}, "structure_after_r2SCAN": {"cell_angstrom": [10.5, 10.5, 28.0], "elements": "O O O O Si O Si O O O O O Si O O Si Si Si O Si Si O O O Si O Si O O Si O O O Si O O O O O Si Si O O Si O O O O O Si Si O O O O O O Si Si O Si O O O Si Si O O Si O O Si O Hf Hf O O O O O O O O O O O O Hf O O Hf Hf O O O Hf Hf O O Hf O Hf Hf O Hf Hf Hf Hf O O Hf O Hf O O O O O O O O O O Hf O O O O Hf Hf Hf Hf O O O O Hf O Hf O O Hf O O Gd O O Gd O O O O Sc Sc", "tags": "0100111100100001010001101111000100100000111011001000101111110001101011012121122222111221122212221112111211211122221211112111212221121222222121111111111111", "positions_angstrom": [[7.958, 3.794, 7.811], [6.227, 8.647, 10.184], [5.118, 6.359, 5.511], [9.864, 5.05, 6.26], [2.897, 9.66, 9.724], [0.707, 2.852, 9.879], [3.584, 3.735, 11.405], [9.04, 8.167, 12.923], [9.252, 0.925, 7.962], [0.346, 1.408, 5.829], [5.143, 4.226, 11.918], [6.62, 9.999, 7.825], [1.799, 3.466, 8.773], [5.679, 4.941, 7.6], [5.818, 0.955, 5.652], [1.292, 8.158, 11.695], [1.825, 1.175, 6.507], [6.081, 8.764, 11.812], [1.164, 7.209, 6.718], [4.845, 2.131, 6.203], [5.746, 4.946, 5.967], [6.096, 3.521, 9.795], [7.156, 9.9, 12.314], [1.703, 10.051, 6.512], [0.954, 1.378, 10.648], [4.69, 9.233, 12.361], [8.24, 6.959, 12.23], [7.998, 3.834, 11.439], [5.318, 7.782, 7.841], [0.31, 5.913, 7.292], [3.46, 8.271, 6.166], [3.567, 2.417, 12.364], [8.858, 8.914, 8.991], [5.643, 9.071, 8.774], [2.693, 8.655, 10.99], [2.117, 8.838, 8.591], [7.311, 4.863, 5.502], [4.976, 3.59, 5.451], [1.847, 2.175, 7.795], [2.095, 8.552, 6.993], [9.503, 7.537, 9.592], [1.08, 9.454, 12.694], [7.948, 0.734, 10.253], [9.296, 1.217, 6.333], [8.546, 5.64, 13.132], [3.132, 3.646, 9.784], [4.357, 10.012, 9.092], [9.771, 6.56, 8.317], [8.584, 6.741, 10.649], [6.4, 3.652, 8.284], [5.002, 7.804, 6.241], [8.697, 2.614, 5.757], [0.322, 7.908, 10.444], [8.28, 0.032, 5.783], [10.451, 0.237, 10.098], [9.09, 8.471, 16.603], [2.566, 4.825, 11.99], [9.058, 0.033, 9.295], [7.556, 0.883, 11.84], [1.325, 6.851, 12.61], [6.719, 10.214, 6.188], [3.318, 1.574, 5.929], [5.481, 2.404, 7.713], [0.869, 1.775, 12.177], [0.682, 9.622, 14.294], [8.514, 4.124, 6.314], [2.408, 0.619, 10.313], [6.064, 8.851, 5.563], [6.489, 3.437, 11.325], [6.631, 7.303, 12.281], [1.253, 4.799, 8.024], [2.255, 5.715, 13.343], [6.102, 1.943, 20.482], [5.742, 0.341, 16.266], [7.566, 1.94, 21.875], [6.644, 9.995, 17.811], [8.033, 4.838, 16.402], [0.849, 5.443, 20.485], [0.849, 8.948, 20.482], [0.852, 1.946, 20.492], [8.824, 8.956, 20.284], [3.613, 7.197, 22.241], [2.706, 7.482, 16.522], [4.851, 3.663, 18.572], [-0.031, 5.618, 16.714], [6.419, 3.689, 22.304], [3.576, 8.957, 20.285], [8.607, 1.726, 14.951], [8.636, 1.562, 12.82], [3.611, 3.695, 22.252], [4.989, 7.191, 20.775], [7.571, 5.44, 21.874], [9.644, 3.417, 14.456], [1.174, 7.196, 22.294], [8.827, 1.944, 20.292], [4.983, 0.193, 20.774], [6.259, 3.725, 17.069], [3.902, 0.427, 17.66], [10.083, 7.201, 18.678], [10.233, 0.196, 20.777], [4.762, 9.068, 15.876], [2.873, 9.517, 16.638], [8.17, 8.887, 18.345], [6.424, 7.191, 22.3], [0.54, 7.611, 16.911], [3.5, 2.373, 17.971], [7.571, 8.945, 21.871], [0.495, 3.875, 15.986], [4.759, 0.892, 14.344], [9.383, 0.198, 18.626], [2.321, 5.443, 21.871], [6.098, 8.942, 20.485], [2.32, 1.944, 21.879], [8.859, 3.695, 22.248], [10.082, 3.694, 18.625], [1.167, 0.193, 22.303], [2.104, 3.132, 16.901], [6.867, 3.26, 14.459], [4.841, 2.389, 16.355], [7.54, 3.762, 18.576], [8.858, 0.193, 22.249], [7.05, 7.33, 14.949], [1.191, 9.356, 17.531], [8.818, 5.508, 18.225], [6.416, 0.193, 22.3], [9.868, 0.011, 14.575], [3.609, 0.196, 22.248], [1.17, 3.697, 22.306], [10.236, 7.196, 20.772], [8.868, 2.095, 18.215], [8.417, 8.78, 14.758], [10.235, 3.693, 20.78], [0.351, 8.18, 14.92], [8.826, 5.446, 20.288], [8.863, 7.197, 22.241], [3.578, 5.441, 20.288], [2.32, 8.948, 21.869], [3.576, 1.948, 20.293], [4.983, 3.69, 20.779], [6.246, 1.902, 11.904], [6.1, 5.439, 20.489], [7.295, 5.338, 14.717], [7.356, 1.932, 16.713], [7.47, 6.998, 18.345], [9.922, 3.568, 12.373], [5.476, 5.199, 15.76], [2.096, 10.244, 14.865], [3.26, 0.235, 12.859], [1.434, 4.733, 14.334], [3.572, 6.38, 13.953], [7.346, -0.043, 15.041], [9.931, 2.123, 16.467], [4.996, 2.756, 14.032], [4.512, 7.045, 15.525]]}, "run_times": ["melt and quench of 2 cells with the learned potential PET-MAD, 64 runs (154 atoms): 2,725 to 5,747 s each on 4 vCPUs (AMD EPYC, Intel Xeon).", "r²SCAN relaxation in VASP, 128 runs (154 atoms): 889 to 4,118 s each on 16 vCPUs (AMD EPYC, Intel Xeon).", "HSE06 single point in VASP, 4 runs (154 atoms): 1,072 to 1,148 s each on 16 vCPUs (AMD EPYC, Intel Xeon)."]}